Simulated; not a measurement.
{"formula": "K2NpI4Cl2", "space_group": "C2/m", "property": "effective masses", "method": {"name": "r²SCAN+rVV10 without spin–orbit coupling or phonons, as the bare bands' conductivity masses, averaged over each edge's carriers at 300 K", "program": "The DFT code and BoltzTraP2 26.3.1", "known_error": "We have no test on magnets or on bands as narrow as its electrons', whose masses depend strongly on the functional, and whose real carriers often hop as small polarons."}, "notes": ["A carrier's mass is the harmonic mean over directions.", "The distance to the next band is the least at one k-point, among the states within 0.1 eV of the edge.", "The moments are held in their order, which a real crystal may have lost at 300 K. Another order, even of nearly the same energy, can halve or double a heavy mass.", "Values are capped at 50 mₑ. A heavier mass is only rough, and the interpolation's noise can make it far too light.", "In reality an actinide's 5f bands are much changed by spin–orbit coupling and by correlation, which are left out, so the figures for any edge that is made of them are only a rough guide.", "The remaining notes are on the crystal's structure and ground state.", "A partly filled 5f shell has several states in r²SCAN, and a calculation can end in one that is up to 0.1 eV per atom above the lowest, with another gap and another ranking of the magnetic orders.", "The ground state's moments on neptunium are the spins alone, without the orbital moments that spin–orbit coupling brings. The real moments on neptunium, and their order, may be quite different, or they may vanish.", "r²SCAN puts the filled 5f levels of neptunium too high and the empty ones too low, so the real gap may be much wider than r²SCAN's, as it was by 1.5 to 2 eV in our tests of three dioxides.", "r²SCAN+rVV10 can choose the wrong magnetic order, or give one to a crystal that really has none."], "caution": "The crystal's structure or ground state is in some doubt; see the notes after the results.", "structure": {"cell": {"a": 13.081, "b": 8.238, "c": 8.15, "beta": 128.54}, "sites": [["K", "4i", 0.2505, 0, 0.7854], ["Np", "2a", 0, 0, 0], ["I", "8j", 0.0423, 0.2564, 0.2974], ["Cl", "4i", 0.2448, 0, 0.1698]], "relaxed_in": "r²SCAN+rVV10", "starting_structure": "a calculated one from the Alexandria database"}, "values": {"electron_mass_mₑ": 7.2, "electron_masses_by_direction_mₑ": {"along b": 2.6, "at 12° from the normal to the ab plane": 28, "at 12° from a": "over 50"}, "electron_density_of_states_mass_mₑ": 9.7, "effective_density_of_conduction_states_at_300_K_per_cm3": 7.6e+20, "distance_to_the_next_conduction_band_of_its_spin_eV": 0.01, "hole_mass_mₑ": 2.4, "hole_masses_by_direction_mₑ": {"along b": 1.7, "at 9° from the normal to the ab plane": 1.7, "at 9° from a": 18}, "hole_density_of_states_mass_mₑ": 2.7, "effective_density_of_valence_states_at_300_K_per_cm3": 1.1e+20, "distance_to_the_next_valence_band_of_its_spin_eV": 0.0}, "ground_state": {"method": "r²SCAN+rVV10", "program": "dft", "energy_above_hull_meV_per_atom": 37, "magnetic_order": "antiferromagnetic"}, "notes_on_the_results": {"notes": ["Electrons: 2.64 mₑ along b, 27.7 at 12° from the normal to the ab plane and 1000 at 12° from a, with a harmonic mean of 7.22. Their density-of-states mass, with all bands and valleys, is 9.71 mₑ. At the edge's own wavevector, the next band of its spin lies 0.12 eV higher. Among the states within 0.1 eV of the edge, that vertical distance falls to about 0.01 eV.", "The magnetic cell is twice as large as the crystal's primitive cell. That folds the bands, so the next band can be the same one, brought from another wavevector.", "The remaining notes are on the crystal's structure and ground state.", "The crystal's relaxation moved far from the starting structure."]}, "run_times": {"this_property": ["r²SCAN+rVV10 single point with band energies, 3 runs (18 atoms, 64 k-points, bands at 30 k-points, spin-polarised): 2.1 to 4.9 min each on 16 vCPUs (Intel Xeon), summing to 11 min.", "r²SCAN+rVV10 single point with band energies, 4 runs (18 atoms, 64 k-points, spin-polarised): from 5.6 min (bands at 223 k-points) to 11 min (bands at 320 k-points) on 32 vCPUs (Intel Xeon), summing to 33 min.", "BoltzTraP2, band interpolation and Boltzmann transport (18 atoms, 20 bands, 472 irreducible k-points): 5 s on 4 vCPUs (AMD EPYC).", "Together these used 20 vCPU-hours."]}}